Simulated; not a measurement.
{"formula": "Rb2MoF7", "space_group": "Pmn2_1", "property": "effective masses", "method": {"name": "r²SCAN+U without spin–orbit coupling or phonons, as the bare bands' conductivity masses, averaged over each edge's carriers at 300 K", "program": "The DFT code and BoltzTraP2 26.3.1"}, "notes": ["A carrier's mass is the harmonic mean over directions.", "The distance to the next band is the least at one k-point, among the states within 0.1 eV of the edge.", "A density-of-states mass is that of one band with both spins which would hold as many carriers.", "The moments are held in their order, which a real crystal may have lost at 300 K. Another order, even of nearly the same energy, can halve or double a heavy mass.", "Values are capped at 50 mₑ. A heavier mass is only rough, and the interpolation's noise can make it far too light.", "These masses can depend strongly on the U, and with the same U two codes differed by a quarter in one of our tests. Real carriers in such a crystal may hop as small polarons, which are left out.", "Coordinates of k are in the reciprocal axes of the conventional cell.", "The remaining notes are on the crystal's structure and ground state.", "The gap in r²SCAN+U may be too narrow, but a U on Mo or W can also open a gap in a crystal that is really a metal.", "r²SCAN+U can choose the wrong magnetic order, or give one to a crystal that really has none.", "A U can give moments to a compound with one d electron that really has none, as it does the metal SrVO₃, and VO₂, whose ions really pair.", "With a U, an order of the d orbitals can distort a crystal far more than it really does."], "caution": "Some of these results are doubtful; see the notes after them.", "values": {"electron_mass_mₑ": "over 50", "electron_masses_by_direction_mₑ": {"along c": "over 50", "along a": "over 50", "along b": "over 50"}, "electron_density_of_states_mass_mₑ": 18, "effective_density_of_conduction_states_at_300_K_per_cm3": 1.8e+21, "conduction_bottom_at": "zone-boundary point k = (0, 0.5, 0.5)", "distance_to_the_next_conduction_band_of_its_spin_eV": 0.0, "distance_to_the_conduction_bottom_of_the_other_spin_eV": 0.63, "hole_mass_mₑ": 22, "hole_masses_by_direction_mₑ": {"along c": 12, "along a": 19, "along b": "over 50"}, "hole_density_of_states_mass_mₑ": 12, "effective_density_of_valence_states_at_300_K_per_cm3": 1e+21, "valence_top_at": "zone-boundary point k = (0.5, 0, 0.5)", "distance_to_the_next_valence_band_of_its_spin_eV": 0.0, "distance_to_the_valence_top_of_the_other_spin_eV": 2.29}, "structure": {"cell": {"a": 5.988, "b": 10.333, "c": 5.872}, "sites": [["Rb", "2a", 0, 0.0067, 0], ["Rb", "2a", 0, 0.3565, 0.496], ["Mo", "2a", 0, 0.7594, 0.494], ["F", "2a", 0, 0.9502, 0.5013], ["F", "4b", 0.1931, 0.6093, 0.4904], ["F", "4b", 0.2088, 0.8006, 0.7386], ["F", "4b", 0.218, 0.8019, 0.2597]], "relaxed_in": "r²SCAN+U (U = 2.7 eV on Mo)", "starting_structure": "a guess, made by putting other elements into another crystal's structure, and relaxing or resizing it with learned potentials"}, "ground_state": {"method": "r²SCAN+U", "program": "dft", "energy_above_hull_meV_per_atom": 0, "magnetic_order": "ferromagnetic", "kind_of_order_is_decided_in_this_method": false}, "notes_on_the_results": {"notes": ["Electrons, whose edge lies at the zone-boundary point k = (0, 0.5, 0.5): 53 mₑ along c, 55 along a and 1400 along b, with a harmonic mean of 79. Their density-of-states mass, that of one band with both spins which would hold as many carriers as all their valleys do, is 17.6 mₑ. Two bands of one spin meet at the edge, to within 5 meV. The other spin's edge lies about 0.63 eV higher.", "Holes, whose edge lies at the zone-boundary point k = (0.5, 0, 0.5): 12.1 mₑ along c, 18.8 along a and 5800 along b, with a harmonic mean of 22.1. Their density-of-states mass, that of one band with both spins which would hold as many carriers as all their valleys do, is 11.7 mₑ. Two bands of one spin meet at the edge, to within 5 meV. The other spin's edge lies about 2.29 eV lower.", "The remaining notes are on the crystal's structure and ground state.", "The crystal's structure is within 0.1 Å of space group Pmmn.", "The crystal's relaxation began in space group Pmmn with 20 atoms in the primitive cell, and didn't keep that symmetry.", "The magnetic order is undecided, since the lowest states are too close to rank with confidence."], "on_the_method": {"known_error": "We have no test on magnets or on bands as narrow as its electrons' and holes', whose masses depend strongly on the functional and the U, and whose real carriers often hop as small polarons."}}, "run_times": {"this_property": ["r²SCAN+U single point with band energies, 5 runs (20 atoms, 120 k-points, spin-polarised): from 36 s (bands at 36 k-points) to 1.8 min (bands at 320 k-points) on 16 vCPUs, summing to 5.1 min.", "BoltzTraP2, band interpolation and Boltzmann transport (20 atoms, 4 bands, 69 irreducible k-points): 3 s on 4 vCPUs (AMD EPYC).", "Together these used 82 vCPU-minutes."]}}